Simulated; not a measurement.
{"step": "AlCpCl2* → AlCpCl* + Cl*", "abbreviations": {"Cp": "cyclopentadienyl, C5H5"}, "face": "RuAl(100)", "about": "Part of a network of reactions for the thermal atomic layer deposition of RuAl on itself. The slab was cut from the crystal at rev-vdW-DF2's lattice (a = 2.993 Å), and is 8.8 Å thick, with its lowest 57% of atoms held and Al outermost. In rev-vdW-DF2 it had the lowest surface energy of 8 endings of 5 low-index faces that aren't polar, each in its smallest cell, at chemical potentials midway between those of the film's equilibria with its two neighbouring solids. In rev-vdW-DF2's tests of this slab with Cl, CO and an adatom, a finer k-mesh than the energies' moved an energy of adsorption by up to 0.02 eV (0.9%), a wider cell (where the site was the same) by 0.02 eV (0.9%), and more held layers by 0.02 eV (1.2%), where the percentages are of those energies' mean size.", "method": "Plane-wave PAW DFT in our DFT code. rev-vdW-DF2 made the structures and vibrations, from starts that learned potentials proposed, and r²SCAN+rVV10, optB88-vdW and RPBE are single points on those structures. optB88-vdW is close kin to rev-vdW-DF2, so their agreement shows little, and RPBE has no dispersion, so it binds large fragments too weakly. A star marks what is adsorbed. Each fragment is alone in its cell on a clean face, where a film that grows is crowded and rough. Energies are electronic, with no zero-point energy unless they say so. The slab is Al48Ru36, with its lowest 48 atoms held, in a cell of 1.07 nm² by 25 Å, with a dipole correction. Its k-mesh is 2×2 shifted for structures and 3×3 for energies, which are extrapolated from a Gaussian smearing of 0.2 eV. Each energy had a search for lower electronic states. rev-vdW-DF2's also tested for a magnet, and the other methods have spin only where it found one. Wavenumbers are with the slab held still, so by the reduced mass the stretch of a bond to one of its atoms is too low, by up to about half where that atom is much the lighter. Reactants and products are each at their lowest found, and apart, from runs that aren't among those timed here. Free molecules and solids were relaxed in rev-vdW-DF2 too, in cells and meshes of their own, and each method has one cutoff for them and the slab. Atoms count as bonded within 1.22 times the sum of their covalent radii plus 0.1 Å, and hollows of different stacking aren't told apart.", "search": "The learned potential PET-MAD began 18 scans and 40 guesses with the bonds half made, and refined the lowest, which it also tried at 24 other places. Another learned potential climbed from 32 copies of the lowest tops. DFT tried 4 of the lowest paths, and a lower one may exist. Moves between sites and conformers are taken to be faster than the step. One calculator jumped between all these structures, which is the likely cause of any warning on its trajectory's energy.", "known_errors": ["Against 15 barriers of small molecules on Ru, Rh, Ir and NiAl, derived from measurements (three are those of functionals that match molecular beams, one of them RPBE), the mean absolute error was 0.41 eV (46% of the mean size) in rev-vdW-DF2, 0.50 (55%) in r²SCAN+rVV10, 0.35 (39%) in optB88-vdW and 0.16 (18%) in RPBE. On average rev-vdW-DF2 put the 7 from the gas 0.56 eV (77%) too low, the 5 splittings on the surface 0.29 eV (31%) too low and the 3 recombinations 0.28 eV (22%) too high. In rev-vdW-DF2, 29 differences between them of over 0.2 eV (0.87 on average) were 58% off, and 86% had the right sign. So rev-vdW-DF2 missed our pass mark (0.2 eV and 25%, with differences under 50% off and 85% right in sign). RPBE met it. Trends between faces are barely tested. No measured case had a halogen, a precursor or a large ligand, or was on Mo or a silicide.", "In all 26 whole reactions that were checked against tabulated enthalpies (of metal halides, carbonyls and RuO₄), all four methods put the way from the gaseous precursor to the film too far uphill, by a mean 1.6 to 1.9 eV a molecule (47% to 57% of the mean size). Their spread doesn't show this error, and how it's shared among the steps is unknown.", "A random 162 steps were searched again on PET-MAD alone, about three times as hard and from another seed. In rev-vdW-DF2 its top was over 0.1 eV lower (about 14% of a typical barrier) in 24, and that much higher in 11. Only 10 of the lower ones were converged saddles that lead to the products, and those were at most 0.5 eV lower.", "As a test of the program alone, VASP made r²SCAN+rVV10 single points on the same structures for 1099 steps of smaller fragments without spin. Its barriers differed from our DFT code's by a mean 0.004 eV (0.6% of their mean size), and by at most 0.03."], "outcome": "The top is a saddle that was converged on DFT's forces, with a negative curvature along its mode. DFT relaxations from its two sides gave the structures before and after it. Those could stop at 0.05 eV/Å, so either may be a shelf and no true minimum.", "top_above_the_reactants_eV": {"rev-vdW-DF2": 0.41, "r²SCAN+rVV10": 0.49, "optB88-vdW": 0.42, "RPBE": 0.37, "range": "0.12 eV, 28% of their mean size (0.08 eV without RPBE)"}, "top_above_the_free_molecule_eV": {"rev-vdW-DF2": -2.04, "r²SCAN+rVV10": -1.93, "optB88-vdW": -2.16, "RPBE": -0.87, "range": "1.29 eV, 74% of their mean size (0.23 eV without RPBE)", "signs": "agree"}, "reaction_energy_eV": {"rev-vdW-DF2": 0.45, "r²SCAN+rVV10": 0.54, "optB88-vdW": 0.44, "RPBE": 0.24, "range": "0.30 eV, 72% of their mean size (0.10 eV without RPBE)", "signs": "agree"}, "rates": {"about": "By transition-state theory, at kT/h over the highest in free energy of the top and the two sides, with no tunnelling, diffusion or count of equivalent paths. Where two fragments meet, a constant is per site, and is to be multiplied by both coverages. The adsorbate's atoms vibrate harmonically on a rigid slab, with imaginary modes and those under 50 cm⁻¹ raised to that, which understates the entropy of what is loosely bound.", "°C": [200, 300, 400], "forward": {"rev-vdW-DF2_zero_point_change_to_the_top_eV": 0.0, "rev-vdW-DF2_prefactor_over_the_top_at_300_°C_per_s": "4.3e+12", "log10_rate_constant_per_s": {"rev-vdW-DF2": [8.2, 9.0, 9.6], "r²SCAN+rVV10": [7.4, 8.4, 9.0], "optB88-vdW": [8.2, 9.0, 9.5], "RPBE": [8.7, 9.4, 9.9], "range": [1.3, 1.0, 0.9], "range_without_RPBE": [0.8, 0.6, 0.6]}}, "backward": {"rev-vdW-DF2_zero_point_change_to_the_top_eV": 0.0, "rev-vdW-DF2_prefactor_over_the_top_at_300_°C_per_s": "8.5e+11", "log10_rate_constant_per_s": {"rev-vdW-DF2": [12.3, 12.3, 12.2], "r²SCAN+rVV10": [12.5, 12.4, 12.4], "optB88-vdW": [12.2, 12.1, 12.1], "RPBE": [10.6, 10.8, 11.0], "range": [1.9, 1.6, 1.4], "range_without_RPBE": [0.3, 0.3, 0.3]}}, "from_the_gas": {"about": "Of an ideal gas that is trapped at every collision, and then either leaves or takes this step, on 15 sites a nm².", "collisions_per_site_and_s_at_10_Pa": [6300.0, 5700.0, 5300.0], "log10_chance_per_collision": {"rev-vdW-DF2": [0.0, 0.0, 0.0], "r²SCAN+rVV10": [0.0, 0.0, 0.0], "optB88-vdW": [0.0, 0.0, 0.0], "RPBE": [0.0, 0.0, 0.0], "range": [0.0, 0.0, 0.0], "range_without_RPBE": [0.0, 0.0, 0.0]}}}, "in_rev-vdW-DF2": {"apart": {"AlCpCl2*": "Al to 4 Al and 1 Ru; Cl to 1 Al (×2)", "AlCpCl*": "Al to 4 Al and 1 Ru; Cl to 1 Al", "Cl*": "Cl to 1 Al"}, "along_the_path": {"before": {"eV_against_the_top_on_the_structures_mesh": -0.41, "parting_Al1–Cl12_Å": 2.35, "bonded": "Al to 4 Al and 1 Ru; Cl to 1 Al (×2)"}, "top": {"eV_against_the_top_on_the_structures_mesh": 0.0, "parting_Al1–Cl12_Å": 3.38, "bonded": "Al to 4 Al and 1 Ru; Cl to 2 Al; Cl to 1 Al"}, "after": {"eV_against_the_top_on_the_structures_mesh": 0.0, "parting_Al1–Cl12_Å": 3.61, "bonded": "Al to 4 Al and 1 Ru; Cl to 2 Al; Cl to 1 Al"}}, "at_the_top": {"bonds_to_the_slab_Å": {"Al1–Ru(s)": [2.39], "Al1–Al(s)": [2.76, 2.89, 2.89, 2.97], "Cl12–Al(s)": [2.4, 2.7], "Cl13–Al(s)": [2.44]}, "own_bonds_Å": {"Al1–C2": 2.13, "Al1–C4": 2.25, "C2–C4": 1.46, "C4–C6": 1.41, "C6–C8": 1.42, "C2–C10": 1.42, "C8–C10": 1.41, "Al1–Cl13": 2.32}, "bader_charge_e": -0.62, "bader_charges_e": {"Al1": 1.88, "C2": -0.38, "C4": -0.29, "C6": -0.06, "C8": -0.2, "C10": -0.08, "Cl12": -0.86, "Cl13": -0.88}, "work_function_eV": {"clean": 3.36, "with_it": 3.7}, "d_band_centre_of_the_bonded_atoms_when_clean_eV": -1.24, "largest_move_of_a_slab_atom_Å": 0.7, "wavenumbers_cm-1": "22i 51 70 72 91 102 126 152 162 171 180 207 218 327 446 579 600 738 745 785 825 826 849 868 978 1009 1049 1052 1108 1240 1335 1352 1416 1428 3108 3119 3128 3133 3140", "structure_Å": "Al1 0.00 0.00 1.83; C2 0.78 0.64 3.70; H3 -0.08 1.09 4.20; C4 1.07 -0.79 3.65; H5 0.45 -1.58 4.05; C6 2.37 -0.93 3.12; H7 2.88 -1.88 2.94; C8 2.88 0.36 2.83; H9 3.90 0.58 2.50; C10 1.91 1.32 3.20; H11 2.00 2.40 3.10; Cl12 -1.34 3.08 2.27; Cl13 -2.13 -0.51 2.60; Ru(s) 0.15 0.07 -0.56; Al(s) -2.16 -0.40 0.15; Al(s) -0.36 2.36 0.20; Al(s) 2.42 0.49 0.18; Al(s) 0.61 -2.21 0.07; Al(s) -2.72 3.74 0.05"}}, "notes": ["No barrier was sought between the gas and its adsorbed state.", "In rev-vdW-DF2, r²SCAN+rVV10 the top lies below the reactants or the products, so the barrier is only the rise to the higher of those."], "run_times": ["a search for a fragment's poses with the learned potential PET-MAD (97 atoms): 1,032 s on 16 vCPUs (AMD EPYC).", "a search for a step's saddles with the learned potential PET-MAD (97 atoms): 948 s on 16 vCPUs (AMD EPYC).", "rev-vdW-DF2 search for a saddle and its ends in our DFT code, with the learned potential PET-MAD choosing the steps, 2 runs (97 atoms): 495 to 820 s each on 16 vCPUs (AMD EPYC).", "rev-vdW-DF2 relaxation of a slab in our DFT code (84 atoms): 28 s on 16 vCPUs (AMD EPYC).", "rev-vdW-DF2 single point on a slab in our DFT code, with a search for lower electronic states, 3 runs (84 to 97 atoms): 19 to 305 s each on 16 vCPUs (AMD EPYC).", "r²SCAN+rVV10 single point on a slab in our DFT code, with a search for lower electronic states, 2 runs (84 to 97 atoms): 89 to 177 s each on 16 vCPUs (AMD EPYC).", "optB88-vdW single point on a slab in our DFT code, with a search for lower electronic states, 2 runs (84 to 97 atoms): 42 to 58 s each on 16 vCPUs (AMD EPYC).", "RPBE single point on a slab in our DFT code, with a search for lower electronic states, 2 runs (84 to 97 atoms): 21 to 52 s each on 16 vCPUs (AMD EPYC).", "searches for saddles and their ends with a learned potential, and not DFT (97 atoms): 28 s on one shared H100.", "rev-vdW-DF2 force constants of an adsorbate by finite differences in our DFT code, 3 runs (97 atoms): 297 to 526 s each on 16 vCPUs (AMD EPYC)."]}